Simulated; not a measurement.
{"formula": "Na2Ag3Cd", "space_group": "R-3m", "property": "orbital make-up of the electronic states", "method": {"name": "r²SCAN, with Löwdin's projections of the states", "program": "our DFT code", "known_error": "In our tests on 61 crystals, our DFT code and VASP agreed within 0.05 eV on a centre and 1 point on a share nine times in ten, but another choice of orbitals often changes a share by 10 to 60% of itself, and typically moves a centre by 0.1 eV, or by 0.3 for an early metal's d and 0.7 for a metal's p."}, "notes": ["Our DFT code projects the states on free atoms' orbitals, made orthogonal by Löwdin's method, and our own script averages over energy, so counts and shares are approximate.", "A shell's centre is the mean energy of the middle 80% of its filled states, over all its element's atoms, and its marks are the means around their 10% and 90% points. Its count includes its share of the bonds, so a formally empty shell has one too.", "In our tests against measurement (in arXiv:1505.05245 and arXiv:2007.11150), r²SCAN put the d states of Zn and Cd 1.6 to 3.2 eV too high.", "Energies are from the Fermi level, and states are counted down to −12 eV, or −17 for Cd 4d. A shell may have gaps between its marks, so its centre is a mean and needn't be a level. Weight in a distant band can pull a mark far out, and the centre too.", "Densities of states are of both spins, and are converged to about 5%, except beside narrow peaks and in dips. Those at the Fermi level are averaged over about 0.1 eV, so beside a steep edge they take in its tail."], "caution": "Some of these results are doubtful; see the notes after them.", "structure": {"cell": {"a": 5.681, "c": 13.826}, "sites": [["Na", "6c", 0, 0, 0.3772], ["Ag", "9d", 0.5, 0, 0.5], ["Cd", "3a", 0, 0, 0]], "relaxed_in": "r²SCAN", "starting_structure": "a calculated one from the Alexandria database"}, "values": {"filled_shells": {"Ag 4d": {"electrons_per_atom": 9.9, "centre_eV": -4.81, "lower_mark_eV": -5.8, "upper_mark_eV": -4.0}, "Cd 4d": {"electrons_per_atom": 10.0, "centre_eV": -9.3, "lower_mark_eV": -9.4, "upper_mark_eV": -9.2}}, "states_at_the_fermi_level_per_eV_per_atom": 0.27, "mean_states_per_eV_per_atom_in_ranges_from_the_fermi_level": {"−1.5 to 0 eV": 0.27, "−0.3 to 0 eV": 0.28, "0 to 0.3 eV": 0.25, "0 to 1.5 eV": 0.33}, "shares_at_the_fermi_level_percent": {"Ag 4d": 6, "the rest": 94}, "states_at_the_fermi_level_per_eV_per_atom_of_its_element": {"Ag 4d": 0.033, "Cd 4d": 0.005}}, "ground_state": {"method": "r²SCAN", "program": "our DFT code", "energy_above_hull_meV_per_atom": 0, "magnetic_order": "none"}, "notes_on_the_results": {"notes": ["Within 1.5 eV of the Fermi level the density of states, per eV and atom and averaged over about 0.1 eV, is highest (0.45) at +1.10 eV. Within 1.5 eV of the Fermi level it is lowest (0.23) at the lower end of that range.", "The rest of the states lies in shells that aren't named, such as most elements' outer s, or in no orbital, as between the atoms. At the Fermi level it is so large that the named shells are a poor description. Most metals' empty p shells aren't projected on, so their neighbours' counts and shares take in part of that weight.", "The remaining notes are on the crystal's structure and ground state.", "The crystal's relaxation began in space group C2/m with 6 atoms in the primitive cell, and ended within 0.03 Å of the higher symmetry of space group R-3m."]}, "run_times": {"this_property": ["Our DFT code, r²SCAN single point with density of states (6 atoms, 8×8×8 k-mesh, 14×14×14 k-mesh for the density of states): 33 s on 16 vCPUs (Intel Xeon)."]}}